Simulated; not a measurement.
{"formula": "Mg2CrV3S8", "space_group": "R-3m", "property": "orbital make-up of the electronic states", "method": {"name": "r²SCAN, with Löwdin's projections of the states", "program": "our DFT code", "known_error": "In our tests on 61 crystals, our DFT code and VASP agreed within 0.05 eV on a centre and 1 point on a share nine times in ten, but another choice of orbitals often changes a share by 10 to 60% of itself, and typically moves a centre by 0.1 eV, or by 0.3 for an early metal's d and 0.7 for a metal's p."}, "notes": ["Our DFT code projects the states on free atoms' orbitals, made orthogonal by Löwdin's method, and our own script averages over energy, so counts and shares are approximate.", "A shell's centre is the mean energy of the middle 80% of its filled states, over all its element's atoms, and its marks are the means around their 10% and 90% points. Its count includes its share of the bonds, so a formally empty shell has one too.", "Energies are from the valence-band top, and states are counted down to −17 eV. A shell may have gaps between its marks, so its centre is a mean and needn't be a level. Weight in a distant band can pull a mark far out, and the centre too.", "The shares of the highest filled and the lowest empty state are means over any states that are degenerate with them. Those within 0.3 eV can differ, since a flatter band nearby can outweigh that state.", "The rest of the states lies in shells that aren't named, such as most elements' outer s, or in no orbital, as between the atoms. Most metals' empty p shells aren't projected on, so their neighbours' counts and shares take in part of that weight.", "The remaining notes are on the crystal's structure and ground state.", "r²SCAN can choose the wrong magnetic order, or give one to a crystal that really has none."], "caution": "The crystal's structure or ground state is in some doubt; see the notes after the results.", "values": {"filled_shells": {"Cr 3d": {"electrons_per_atom": 4.6, "centre_eV": -2.4, "lower_mark_eV": -5.5, "upper_mark_eV": -1.1}, "V 3d": {"electrons_per_atom": 3.6, "centre_eV": -2.0, "lower_mark_eV": -5.4, "upper_mark_eV": -0.3}, "S 3p": {"electrons_per_atom": 4.9, "centre_eV": -3.25, "lower_mark_eV": -5.0, "upper_mark_eV": -1.5}}, "shares_within_0.3_eV_of_the_valence_band_top_percent": {"V 3d": 70, "S 3p": 27, "Cr 3d": 1, "the rest": 2}, "shares_within_0.3_eV_of_the_conduction_band_bottom_percent": {"V 3d": 84, "S 3p": 13, "Cr 3d": 1, "the rest": 3}, "shares_of_the_highest_filled_state_percent": {"V 3d": 71, "S 3p": 26, "the rest": 3}, "shares_of_the_lowest_empty_state_percent": {"V 3d": 90, "S 3p": 5, "Cr 3d": 1, "the rest": 4}, "other_spins_edge_below_the_valence_band_top_eV": 0.78, "other_spins_edge_above_the_conduction_band_bottom_eV": 0.6, "top_and_bottom_have_opposite_spins": false}, "structure": {"cell": {"a": 7.176, "c": 18.021}, "sites": [["Mg", "6c", 0, 0, 0.3744], ["Cr", "3a", 0, 0, 0], ["V", "9d", 0.5, 0, 0.5], ["S", "6c", 0, 0, 0.2389], ["S", "18h", 0.1503, 0.8497, 0.0855]], "relaxed_in": "r²SCAN", "starting_structure": "a calculated one from the Alexandria database"}, "ground_state": {"method": "r²SCAN", "program": "our DFT code", "energy_above_hull_meV_per_atom": 42, "magnetic_order": "ferromagnetic"}, "notes_on_the_results": {"notes": ["The remaining notes are on the crystal's structure and ground state.", "The crystal's relaxation began in space group R3m with 14 atoms in the primitive cell, and ended within 0.03 Å of the higher symmetry of space group R-3m.", "Calculated moments can open a gap as narrow as this crystal's in one that is really a metal, as r²SCAN's do in TaSe₂, though a real gap may also be wider."]}, "run_times": {"this_property": ["Our DFT code, r²SCAN single point with density of states (14 atoms, 5×5×5 k-mesh, 10×10×10 k-mesh for the density of states, spin-polarised): 65 s on 16 vCPUs (AMD EPYC)."]}}